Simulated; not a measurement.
{"formula": "CuNi2AsO6", "space_group": "R3", "property": "effective masses", "method": {"name": "r²SCAN+U without spin–orbit coupling or phonons, as the bare bands' conductivity masses, averaged over each edge's carriers at 300 K", "program": "The DFT code and BoltzTraP2 26.3.1"}, "notes": ["A carrier's mass is the harmonic mean over directions.", "The distance to the next band is the least at one k-point, among the states within 0.1 eV of the edge.", "The moments are held in their order, which a real crystal may have lost at 300 K. Another order, even of nearly the same energy, can halve or double a heavy mass.", "These masses can depend strongly on the U, and with the same U two codes differed by a quarter in one of our tests. Real carriers in such a crystal may hop as small polarons, which are left out.", "The remaining notes are on the crystal's structure and ground state.", "r²SCAN binds monovalent Cu in oxides too weakly against divalent Cu and the metal, by about 0.1 eV for each Cu atom in our test against measurement. So it makes Cu₂O unstable against CuO and Cu, though the real one is stable.", "r²SCAN+U can choose the wrong magnetic order, or give one to a crystal that really has none."], "caution": "Some of these results are doubtful; see the notes after them.", "values": {"electron_mass_mₑ": 9.8, "electron_masses_by_direction_mₑ": {"in the ab plane": 7.8, "along c": 21}, "electron_density_of_states_mass_mₑ": 20, "effective_density_of_conduction_states_at_300_K_per_cm3": 2.2e+21, "distance_to_the_next_conduction_band_of_its_spin_eV": 0.15, "hole_mass_mₑ": 8.7, "hole_masses_by_direction_mₑ": {"in the ab plane": 8.0, "along c": 11}, "hole_density_of_states_mass_mₑ": 16, "effective_density_of_valence_states_at_300_K_per_cm3": 1.6e+21, "distance_to_the_next_valence_band_of_its_spin_eV": 0.0}, "structure": {"cell": {"a": 4.969, "c": 13.418}, "sites": [["Cu", "3a", 0, 0, 0], ["Ni", "3a", 0, 0, 0.2027], ["Ni", "3a", 0, 0, 0.7102], ["As", "3a", 0, 0, 0.5066], ["O", "9b", 0.0107, 0.7124, 0.5994], ["O", "9b", 0.0356, 0.3349, 0.1075]], "relaxed_in": "r²SCAN+U (U = 2.4 eV on Ni)", "starting_structure": "a calculated one from the Alexandria database"}, "ground_state": {"method": "r²SCAN+U", "program": "dft", "energy_above_hull_meV_per_atom": 72, "magnetic_order": "antiferromagnetic"}, "notes_on_the_results": {"notes": ["The gap of these bands, 0.48 eV, is well under HSE06's, 1.34, but HSE06 can overstate the gaps of such compounds, so either may be the nearer.", "The real crystal may be a metal, without these band edges.", "The magnetic cell is twice as large as the crystal's primitive cell. That folds the bands, so the next band can be the same one, brought from another wavevector.", "The remaining notes are on the crystal's structure and ground state.", "The crystal's relaxation began in space group P1 with 10 atoms in the primitive cell, and ended within 0.03 Å of the higher symmetry of space group R3.", "The crystal has moments on Cu, which has no U, and in our tests on such compounds the gap in r²SCAN+U was typically a third of HSE06's."], "on_the_method": {"known_error": "We have no test on magnets or on bands as narrow as its electrons' and holes', whose masses depend strongly on the functional and the U, and whose real carriers often hop as small polarons."}}, "run_times": {"this_property": ["r²SCAN+U single point with band energies, 6 runs (20 atoms, 216 k-points, spin-polarised): from 49 s (bands at 56 k-points) to 2.0 min (bands at 320 k-points) on 16 vCPUs (AMD EPYC), summing to 8.3 min.", "BoltzTraP2, band interpolation and Boltzmann transport (20 atoms, 12 bands, 355 irreducible k-points): 9 s on 4 vCPUs (AMD EPYC).", "Together these used 2.2 vCPU-hours."]}}